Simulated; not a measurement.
{"formula": "La3MgAlS7", "space_group": "P6_3", "property": "Seebeck coefficient against doping and temperature", "of": {"carriers": "electrons"}, "method": {"name": "Boltzmann equation at a constant relaxation time, on r²SCAN's bands with spin–orbit coupling", "program": "The DFT code and BoltzTraP2 26.3.1", "known_error": "In our only tests with gaps over 1 eV in r²SCAN, on three oxides and TiCoSb, whose gaps reach 2.2 eV, it fell short of all 14 measured coefficients, typically by a third. Our checks add no k-points between the lines that a note describes, so a value can occasionally be off by several times what they show, above all where many bands cross near an edge, as in a supercell."}, "notes": ["Each mass is that of one parabolic band with as many electrons and the same conductivity or Seebeck coefficient.", "The values without an axis are for grains of all orientations side by side.", "While one sign of carrier conducts, the coefficient depends on how the relaxation time changes with energy, and not on its length. The second set of values has scattering in proportion to the density of states, which in doped crystals missed measurements by more, nearly always falling short, and sometimes had the wrong sign.", "The highest power factor is sought among the dopings of 10¹⁷ to 10²¹ per cm³ that give the coefficient the carriers' own sign, and leave the Fermi level within 0.5 eV of the gap.", "Doping only moves the Fermi level in the static crystal's bands, which is crude at 10²¹ per cm³. Phonon drag and polarons are left out, and whether the crystal can be so doped or so heated isn't calculated.", "The remaining notes are on the crystal's structure and ground state.", "The gap in r²SCAN is typically 20 to 30% too narrow, by our tests."], "structure": {"cell": {"a": 10.251, "c": 6.116}, "sites": [["La", "6c", 0.1396, 0.376, 0], ["Mg", "2a", 0, 0, 0.2909], ["Al", "2b", "1/3", "2/3", 0.4201], ["S", "2b", "1/3", "2/3", 0.7834], ["S", "6c", 0.0886, 0.234, 0.5473], ["S", "6c", 0.1031, 0.5833, 0.2743]], "relaxed_in": "r²SCAN", "starting_structure": "a calculated one from the Materials Project"}, "values": {"net_doping_per_cm3": [1e+18, 1e+19, 1e+20, 1e+21], "seebeck_coefficient_microvolt_per_K": {"300 K": [-545, -348, -163, -23], "600 K": [-625, -427, -232, -61], "900 K": [-675, -477, -280, -99]}, "seebeck_coefficient_with_scattering_by_density_of_states_microvolt_per_K": {"300 K": [-491, -295, -116, 1], "600 K": [-581, -383, -191, -17], "900 K": [-633, -435, -238, -50]}, "seebeck_coefficient_by_axis_microvolt_per_K": {"a": {"300 K": [-538, -341, -154, -18], "600 K": [-616, -418, -223, -57], "900 K": [-668, -470, -273, -95]}, "c": {"300 K": [-560, -364, -179, -28], "600 K": [-641, -442, -247, -65], "900 K": [-686, -487, -290, -103]}}, "conductivity_over_relaxation_time_1e18_per_ohm_m_s": {"300 K": [0.024, 0.24, 2.2, 12], "600 K": [0.018, 0.18, 1.7, 10], "900 K": [0.012, 0.12, 1.1, 7.5]}, "conductivity_over_relaxation_time_by_axis_1e18_per_ohm_m_s": {"a": {"300 K": [0.024, 0.24, 2.1, 9.7], "600 K": [0.016, 0.16, 1.5, 8.2], "900 K": [0.011, 0.11, 1.0, 6.3]}, "c": {"300 K": [0.024, 0.24, 2.4, 17], "600 K": [0.02, 0.2, 2.0, 13], "900 K": [0.015, 0.15, 1.4, 9.9]}}, "fermi_level_above_the_conduction_band_bottom_eV": {"300 K": [-0.1, -0.04, 0.03, 0.19], "600 K": [-0.27, -0.15, -0.02, 0.16], "900 K": [-0.46, -0.28, -0.1, 0.12]}, "conductivity_mass_in_electron_masses": {"300 K": [1.2, 1.2, 1.3, 2.3], "600 K": [1.6, 1.6, 1.7, 2.8], "900 K": [2.4, 2.4, 2.5, 3.8]}, "seebeck_mass_in_electron_masses": {"300 K": [1.5, 1.5, 1.5, 0.76], "600 K": [1.4, 1.4, 1.4, 1.0], "900 K": [1.4, 1.4, 1.3, 1.2]}, "highest_power_factor_over_relaxation_time_1e10_W_per_m_K2_s": {"300 K": 5.9, "600 K": 9.7, "900 K": 11}, "doping_at_that_power_factor_per_cm3": {"300 K": 1e+20, "600 K": 2e+20, "900 K": 3e+20}, "seebeck_coefficient_at_that_power_factor_microvolt_per_K": {"300 K": -160, "600 K": -179, "900 K": -188}, "gap_of_these_bands_eV": 2.74}, "ground_state": {"method": "r²SCAN", "program": "dft", "energy_above_hull_meV_per_atom": 0, "magnetic_order": "none"}, "notes_on_the_results": {"notes": ["The bands have a gap of 2.74 eV, against a gap of 2.78 eV without spin–orbit coupling. r²SCAN puts empty f bands too low and filled ones too high, so these results would be unreliable if the narrow f bands of La lay near a band edge, which this calculation doesn't tell.", "Within 0.3 eV of their bottom, the conduction bands have minima at K (2 valleys), at H (one valley, 0.26 eV higher) and at H (2 valleys, 0.28 eV higher). Valleys with a barrier of under 15 meV between them count as one. Where two bands cross, the interpolation can make the crossing look like a valley.", "The sums count the calculated bands' states within 1.2 eV of the band edges, with BoltzTraP2's limit on the Fermi function's argument (fd._FD_XMAX) set to 60. For the second set, our script finds the mean squared velocity at each energy in bins of 0.005 meV, on up to eight randomly shifted k-meshes. Some of the higher conduction bands in that range were left out, which can make the values at 900 K slightly off.", "BoltzTraP2 interpolated the bands from 246 k-points that symmetry leaves distinct, and misses further points near the edges by about 1 meV. The crystal's lattice planes lie up to 8.9 Å apart, so each k-point near a band edge was put on a line of 16 across the zone, at right angles to those planes. As a check, the sums were repeated with lines of half as many, with other random shifts. That changes the given tables of Seebeck coefficients and conductivities by 1% or less, with a coefficient's size taken as at least 86 μV/K and at most 500."]}, "run_times": {"this_property": ["r²SCAN+SOC single point with band energies, 3 runs (24 atoms, 36 k-points): from 25 s (bands at 3 k-points) to 1.9 min (bands at 62 k-points) on 16 vCPUs (AMD EPYC), summing to 3.0 min.", "r²SCAN+SOC single point with band energies, 2 runs (24 atoms, 36 k-points): 3.5 min (bands at 102 k-points) and 3.6 min (bands at 101 k-points) on 16 vCPUs (Intel Xeon).", "BoltzTraP2, band interpolation and Boltzmann transport, 2 runs (24 atoms, 74 bands): 61 s (246 irreducible k-points) and 80 s (93 irreducible k-points) on 4 vCPUs.", "BoltzTraP2, band interpolation and search for valleys (24 atoms, 74 bands, 49 irreducible k-points): 3 s on 4 vCPUs (AMD EPYC).", "Together these used 2.9 vCPU-hours."]}}